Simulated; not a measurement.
{"material": "amorphous SiO₂/largely crystalline HfO₂ with an oxide layer of 75% Al and 25% Ce", "family": "dipole layers between amorphous silica and largely crystalline hafnia", "design": {"dopant": "Al", "codopant": "Ce", "share": 25}, "added_cations_1e14_per_cm2": {"Al": 5.44, "Ce": 1.81}, "method": "Learned potentials made this structure. NEP89 quenched the two films, and PET-MAD relaxed them, and then, with every mass set to 25 u, melted the middle of the stack at 5000 K, held it at 3200 K for 4.5 ps, cooled it to 1400 K in 9 ps and then to 100 K, and relaxed it. r²SCAN at 500 eV (PAW, Γ point, dipole correction) then relaxed it for up to 12 steps, towards 0.12 eV/Å. Atoms tagged 0 stayed where the potentials put them, and those tagged 2 moved as one body. The undoped stacks' and crystalline oxides' values were calculated beforehand in the DFT code, with the same PAW files. A threshold shift is the vacuum step of a blank, which is the same stack with a layer of HfO₂, less this stack's.", "check_against_measurements": "This method missed its check: for six elements, differences between mean shifts were 0.32 V off, where 0.25 was allowed and predicting no change gives 0.44. That supports a large change's direction, and not its size. The other quantities are unchecked. Measured with Al alone, in other stacks: +40 mV for each 10¹⁴/cm² (Suarez-Segovia et al., IEEE Electron Device Letters), and +0.12 V for 0.56 nm of its oxide (Zheng et al., IEEE Transactions on Electron Devices, 2022). No measured shift was compared for Ce.", "limits": "There is no silicon channel, gate metal or fixed charge, and the layer was put at the interface by hand. The potentials have no explicit long-range electrostatics. PET-MAD's energies favour large dipoles more than r²SCAN's do, so it probably exaggerates differences between layers. The slab's free faces can set its gap. The melt's height is fixed by an assumed volume for each oxide, which the added thickness mostly repeats.", "note": "This is one small glass. Its step scatters from glass to glass by 0.6 to 1.2 V, depending on the layer, so only the mean of many is a prediction. A state's shares are as the DFT code divides it among the atoms, and another division would give other shares.", "zero_of_the_shifts": "The blank only adds HfO₂ to HfO₂, which should shift nothing, yet its vacuum step lies 0.26 ± 0.05 V from that of the stack with no layer, for an unknown cause. So the zero of these shifts is unsure by about that much, and those from the blank were mostly more negative than the measured ones. This layer's mean shift is negative from the blank and positive from the stack with no layer, so the calculation doesn't show which way it moves a threshold.", "threshold_shift_of_all_cells_V": {"mean": -0.021, "standard_error": 0.073, "cells": 122, "mean_from_the_stack_with_no_layer": 0.248}, "r2SCAN": {"vacuum_step_hafnia_less_silica_eV": -0.575, "slab_gap_eV": 1.118, "highest_filled_state_shares": {"O": 0.95, "Si": 0.0, "Hf": 0.05, "Al": 0.0, "Ce": 0.0}, "lowest_empty_state_shares": {"O": 0.03, "Si": 0.0, "Hf": 0.0, "Al": 0.0, "Ce": 0.96}, "threshold_shift_V": -0.376, "largest_force_left_eV_per_angstrom": 0.12, "dopants": {"Al": {"effective_coordination_number": 4.27, "oxygen_bond_angstrom": 1.801, "share_of_its_oxygens_on_Si": 0.35, "share_of_its_oxygens_on_Hf": 0.65}, "Ce": {"effective_coordination_number": 4.94, "oxygen_bond_angstrom": 2.251, "share_of_its_oxygens_on_Si": 0.55, "share_of_its_oxygens_on_Hf": 0.45}}, "Si_O_Si_bridges": 40, "oxygens_on_one_Si": 15, "O_O_bonds": 0}, "structure_from_the_learned_potentials": {"cell_angstrom": [10.5, 10.5, 28.0], "elements": "O O O O Si O O Si O O O Si O O Si O O Si O O O O O O O O O O Si O Si O Si O O Si O Si O O O O Si O Si O O Si O O Si Si Si O O Si O O O O O Si Si O Si Si O Si Si Si O O O O O O O O O O Hf Hf Hf Hf Hf O Hf O O Hf Hf O O O O O O O O Hf O O O Hf Hf O Hf O O Hf Hf O Hf O O Hf O O O O O O Hf O O Hf Hf Hf O O Hf Hf Hf O Hf O O O O O O O O O Al O Al Al O Ce O O O O O Al O O O O O Ce Al O Al", "tags": "010000101011000010001100101101100111011101101010101010001111111000110110212121212221211122121222221122121221111222212111122112112111222211111221111111111111111111111", "positions_angstrom": [[1.927, 1.31, 7.423], [8.333, 9.618, 9.42], [3.949, 4.829, 5.652], [0.362, 1.265, 5.302], [1.901, 1.433, 5.79], [4.692, 8.739, 5.168], [6.76, 7.037, 11.862], [2.369, 4.428, 5.782], [10.281, 2.763, 12.239], [0.579, 6.617, 7.226], [0.748, 6.042, 11.726], [6.692, 7.406, 13.458], [9.398, 4.539, 7.003], [5.057, 4.369, 7.852], [8.849, 8.543, 5.848], [2.846, 0.21, 5.276], [3.404, 0.606, 9.975], [0.757, 1.27, 8.539], [10.086, 7.746, 5.126], [2.122, 8.178, 5.647], [9.027, 2.857, 14.423], [7.445, 7.092, 9.338], [7.41, 8.107, 5.215], [7.438, 3.297, 8.228], [5.186, 2.582, 9.606], [5.612, 6.641, 6.461], [4.58, 8.245, 9.608], [2.311, 8.841, 10.888], [5.364, 5.053, 6.422], [2.188, 3.561, 11.665], [5.441, 4.871, 13.953], [6.166, 9.104, 7.286], [8.04, 3.655, 6.751], [5.349, 6.538, 13.914], [0.127, 5.095, 9.322], [8.683, 8.103, 9.009], [9.86, 1.13, 7.735], [0.069, 2.932, 13.89], [6.408, 4.194, 12.819], [0.754, 2.423, 9.677], [2.357, 2.89, 5.228], [7.804, 1.499, 10.474], [7.281, 6.12, 10.643], [6.804, 4.389, 5.94], [1.114, 2.453, 11.283], [1.598, 4.3, 7.237], [4.418, 9.073, 12.267], [5.981, 8.136, 5.978], [5.328, 1.253, 11.844], [1.528, 5.65, 5.027], [4.852, 1.196, 10.322], [9.491, 1.085, 6.148], [6.058, 3.778, 8.976], [8.904, 10.156, 5.696], [3.611, 9.394, 7.474], [0.962, 7.053, 5.708], [4.316, 5.068, 17.372], [9.93, 7.548, 9.879], [8.731, 5.497, 11.053], [0.974, 10.366, 9.318], [6.374, 4.865, 10.136], [7.353, 10.456, 10.351], [3.784, 8.137, 11.087], [8.875, 8.168, 7.422], [4.966, 9.235, 8.365], [0.256, 5.11, 7.741], [3.542, 6.654, 11.654], [10.197, 6.073, 10.559], [3.306, 9.262, 5.874], [2.038, 10.373, 10.526], [5.771, 0.017, 9.402], [8.444, 2.309, 5.928], [2.518, 6.438, 22.911], [5.601, 2.762, 18.738], [2.513, 1.188, 22.914], [4.281, 0.305, 17.167], [6.015, 8.878, 22.97], [2.647, 7.795, 18.808], [4.262, 1.228, 20.96], [3.926, 4.43, 13.808], [9.516, 5.066, 21.439], [4.266, 2.481, 22.544], [0.767, 7.73, 22.541], [7.707, 6.809, 18.865], [7.764, 7.73, 22.541], [2.491, 0.012, 19.28], [0.772, 6.823, 18.755], [5.721, 10.394, 19.302], [7.765, 1.23, 20.959], [0.766, 2.48, 22.542], [0.878, 1.496, 18.868], [2.516, 8.878, 22.973], [0.957, 1.722, 14.419], [0.767, 3.952, 21.153], [0.762, 1.229, 20.958], [2.516, 3.629, 22.971], [9.514, 6.434, 22.912], [7.763, 6.48, 20.957], [2.007, 6.646, 14.348], [2.509, 3.989, 17.573], [6.014, 6.437, 22.911], [9.516, 3.626, 22.965], [1.316, 0.59, 17.162], [2.518, 10.316, 21.444], [2.503, 9.368, 17.482], [6.015, 1.188, 22.914], [6.015, 5.067, 21.44], [4.539, 0.241, 14.414], [0.642, 8.45, 17.361], [9.301, 9.487, 17.603], [4.31, 1.388, 18.938], [7.765, 9.203, 21.154], [6.016, 10.317, 21.444], [9.516, 8.874, 22.965], [6.016, 3.628, 22.968], [7.884, 1.571, 15.756], [4.263, 6.478, 20.954], [2.08, 9.593, 15.322], [9.485, 7.859, 19.089], [9.608, 0.119, 15.834], [4.234, 8.347, 16.663], [4.265, 3.951, 21.154], [4.265, 7.729, 22.541], [7.035, 9.828, 11.756], [7.13, 1.079, 13.856], [7.766, 2.481, 22.542], [5.934, 9.384, 17.606], [6.172, 3.995, 17.358], [4.266, 9.201, 21.155], [5.824, 7.796, 18.891], [2.388, 5.323, 12.692], [4.273, 6.463, 18.856], [9.517, 10.316, 21.442], [0.769, 9.203, 21.155], [2.516, 5.066, 21.441], [7.765, 3.953, 21.152], [3.289, 2.672, 16.33], [6.071, 5.316, 19.313], [2.629, 2.603, 19.058], [0.441, 3.198, 17.774], [6.418, 4.721, 15.287], [9.516, 1.184, 22.914], [0.764, 6.477, 20.957], [9.639, 5.324, 15.936], [7.944, 5.704, 15.534], [9.753, 0.206, 19.123], [9.523, 4.273, 17.506], [0.817, 5.716, 15.315], [8.185, 3.146, 17.12], [3.722, 8.484, 14.437], [7.437, 0.173, 17.114], [7.516, 5.637, 17.256], [1.512, 0.895, 11.666], [2.479, 5.307, 19.317], [0.871, 4.339, 14.148], [5.822, 10.366, 13.053], [7.703, 8.258, 17.347], [5.962, 2.269, 16.029], [9.581, 5.309, 19.0], [6.241, 8.847, 14.029], [7.972, 6.844, 14.253], [7.605, 2.528, 12.366], [4.413, 1.449, 15.718], [1.387, 5.674, 17.008], [0.825, 0.385, 15.472]]}, "structure_after_r2SCAN": {"cell_angstrom": [10.5, 10.5, 28.0], "elements": "O O O O Si O O Si O O O Si O O Si O O Si O O O O O O O O O O Si O Si O Si O O Si O Si O O O O Si O Si O O Si O O Si Si Si O O Si O O O O O Si Si O Si Si O Si Si Si O O O O O O O O O O Hf Hf Hf Hf Hf O Hf O O Hf Hf O O O O O O O O Hf O O O Hf Hf O Hf O O Hf Hf O Hf O O Hf O O O O O O Hf O O Hf Hf Hf O O Hf Hf Hf O Hf O O O O O O O O O Al O Al Al O Ce O O O O O Al O O O O O Ce Al O Al", "tags": "010000101011000010001100101101100111011101101010101010001111111000110110212121212221211122121222221122121221111222212111122112112111222211111221111111111111111111111", "positions_angstrom": [[1.927, 1.31, 7.423], [8.354, 9.576, 9.396], [3.949, 4.829, 5.652], [0.362, 1.265, 5.302], [1.901, 1.433, 5.79], [4.692, 8.739, 5.168], [6.753, 6.964, 11.813], [2.369, 4.428, 5.782], [10.267, 2.637, 12.171], [0.579, 6.617, 7.226], [0.72, 5.967, 11.736], [6.699, 7.25, 13.418], [9.398, 4.539, 7.003], [5.057, 4.369, 7.852], [8.849, 8.543, 5.848], [2.846, 0.21, 5.276], [3.415, 0.545, 9.918], [0.757, 1.27, 8.539], [10.086, 7.746, 5.126], [2.122, 8.178, 5.647], [8.989, 2.667, 14.332], [7.463, 7.037, 9.3], [7.41, 8.107, 5.215], [7.438, 3.297, 8.228], [5.191, 2.537, 9.579], [5.612, 6.641, 6.461], [4.599, 8.17, 9.546], [2.329, 8.766, 10.809], [5.364, 5.053, 6.422], [2.205, 3.46, 11.605], [5.416, 4.708, 13.855], [6.166, 9.104, 7.286], [8.04, 3.655, 6.751], [5.352, 6.375, 13.843], [0.145, 5.066, 9.318], [8.698, 8.06, 9.001], [9.86, 1.13, 7.735], [0.038, 2.744, 13.822], [6.348, 4.055, 12.682], [0.742, 2.406, 9.666], [2.357, 2.89, 5.228], [7.782, 1.439, 10.424], [7.285, 6.061, 10.598], [6.804, 4.389, 5.94], [1.118, 2.361, 11.254], [1.598, 4.3, 7.237], [4.464, 8.951, 12.16], [5.981, 8.136, 5.978], [5.324, 1.153, 11.808], [1.528, 5.65, 5.027], [4.848, 1.155, 10.294], [9.491, 1.085, 6.148], [6.048, 3.751, 8.962], [8.904, 10.156, 5.696], [3.611, 9.394, 7.474], [0.962, 7.053, 5.708], [4.282, 4.753, 17.204], [9.93, 7.503, 9.89], [8.722, 5.428, 11.016], [0.972, 10.337, 9.273], [6.341, 4.838, 10.114], [7.349, 10.393, 10.302], [3.789, 8.035, 11.0], [8.875, 8.168, 7.422], [4.966, 9.235, 8.365], [0.256, 5.11, 7.741], [3.518, 6.567, 11.602], [10.187, 6.02, 10.553], [3.306, 9.262, 5.874], [2.05, 10.299, 10.462], [5.772, -0.022, 9.378], [8.444, 2.309, 5.928], [2.488, 6.072, 22.737], [5.56, 2.431, 18.578], [2.484, 0.823, 22.74], [4.249, 0.006, 16.997], [5.986, 8.513, 22.795], [2.629, 7.469, 18.611], [4.233, 0.863, 20.785], [3.893, 4.297, 13.744], [9.487, 4.701, 21.265], [4.236, 2.116, 22.37], [0.737, 7.365, 22.367], [7.666, 6.511, 18.718], [7.735, 7.366, 22.367], [2.452, -0.323, 19.102], [0.742, 6.508, 18.612], [5.684, 10.046, 19.121], [7.735, 0.865, 20.785], [0.736, 2.115, 22.368], [0.844, 1.177, 18.718], [2.487, 8.513, 22.799], [0.895, 1.506, 14.319], [0.738, 3.587, 20.979], [0.732, 0.864, 20.783], [2.487, 3.264, 22.797], [9.485, 6.07, 22.737], [7.734, 6.115, 20.782], [1.966, 6.459, 14.278], [2.469, 3.664, 17.419], [5.984, 6.072, 22.737], [9.486, 3.261, 22.79], [1.271, 0.277, 17.009], [2.489, 9.951, 21.27], [2.454, 9.055, 17.314], [5.986, 0.823, 22.74], [5.986, 4.702, 21.266], [4.5, 0.027, 14.268], [0.609, 8.12, 17.169], [9.274, 9.169, 17.432], [4.277, 1.055, 18.785], [7.736, 8.838, 20.979], [5.986, 9.952, 21.27], [9.487, 8.51, 22.791], [5.987, 3.263, 22.794], [7.869, 1.295, 15.679], [4.234, 6.113, 20.78], [2.03, 9.346, 15.132], [9.457, 7.547, 18.916], [9.571, -0.159, 15.67], [4.185, 8.075, 16.437], [4.236, 3.586, 20.98], [4.236, 7.364, 22.367], [7.041, 9.729, 11.686], [7.118, 0.89, 13.767], [7.737, 2.116, 22.368], [5.902, 9.068, 17.426], [6.133, 3.708, 17.244], [4.236, 8.836, 20.981], [5.771, 7.459, 18.678], [2.378, 5.194, 12.632], [4.23, 6.126, 18.705], [9.488, 9.951, 21.268], [0.74, 8.838, 20.981], [2.487, 4.701, 21.267], [7.736, 3.588, 20.978], [3.238, 2.376, 16.155], [6.039, 4.981, 19.137], [2.598, 2.274, 18.884], [0.406, 2.882, 17.609], [6.402, 4.476, 15.156], [9.487, 0.819, 22.74], [0.735, 6.112, 20.783], [9.62, 5.069, 15.82], [7.93, 5.44, 15.427], [9.728, -0.128, 18.946], [9.504, 3.979, 17.365], [0.789, 5.497, 15.223], [8.169, 2.852, 17.007], [3.698, 8.292, 14.285], [7.413, -0.137, 16.972], [7.51, 5.323, 17.135], [1.533, 0.808, 11.616], [2.455, 4.972, 19.154], [0.869, 4.133, 14.068], [5.81, 10.195, 12.966], [7.674, 7.945, 17.182], [5.942, 1.998, 15.899], [9.571, 4.988, 18.858], [6.259, 8.69, 13.984], [7.964, 6.625, 14.182], [7.588, 2.388, 12.35], [4.394, 1.188, 15.596], [1.361, 5.378, 16.886], [0.78, 0.132, 15.326]]}, "run_times": ["melt and quench of 2 cells with the learned potential PET-MAD, 64 runs (165 atoms): 2,062 to 5,563 s each on 4 vCPUs (AMD EPYC, Intel Xeon).", "r²SCAN relaxation, 128 runs (165 atoms): 349 to 7,947 s each on 16 vCPUs (AMD EPYC, Intel Xeon).", "HSE06 single point, 4 runs (165 atoms): 695 to 924 s each on 16 vCPUs (AMD EPYC)."]}